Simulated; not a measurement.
{"formula": "YWO4", "space_group": "Cmmm", "property": "quasiparticle band gap", "method": {"name": "G₀W₀ from r²SCAN, without phonons or spin–orbit coupling", "program": "VASP 6.6.1", "known_error": "We have no test on such magnets, and in our tests on 16 magnetic insulators of 3d metals, G₀W₀ from r²SCAN missed the measured gap, mostly an optical one, by 0.35 eV on average and by 1.1 at worst, and was usually too narrow."}, "notes": ["The d orbitals of W are filled as in the ground state, but neither r²SCAN nor G₀W₀ has a U.", "Whether the gap is direct is judged in the zone of the magnetic cell, which is 4 times as large as the crystal's primitive cell and folds its bands.", "Spin–orbit coupling on W could move the gap by tenths of an eV or more, either way.", "VASP gives the quasiparticle levels, in the ground state's magnetic order, and our own scripts extrapolate them in k-points and basis and interpolate them between k-points.", "The remaining notes are on the crystal's structure and ground state.", "The gap in r²SCAN+U may be too narrow, but a U on Mo or W can also open a gap in a crystal that is really a metal.", "The magnetic orders were compared without spin–orbit coupling, which is strong on W, and can change which is lowest.", "r²SCAN+U can choose the wrong magnetic order, or give one to a crystal that really has none.", "A U can give moments to a compound with one d electron that really has none, as it does the metal SrVO₃, and VO₂, whose ions really pair."], "caution": "The crystal's structure or ground state is in some doubt; see the notes after the results.", "structure": {"cell": {"a": 6.79, "b": 6.983, "c": 3.308}, "sites": [["Y", "2a", 0, 0, 0], ["W", "2c", 0.5, 0, 0.5], ["O", "4h", 0.2215, 0, 0.5], ["O", "4i", 0, 0.3241, 0]], "relaxed_in": "r²SCAN+U (U = 3 eV on W)", "starting_structure": "a calculated one from the Alexandria database"}, "values": {"band_gap_eV": 1.92, "gap_type": "indirect", "least_direct_gap_eV": 2.45, "numerical_error_eV": 0.17, "band_gap_with_spin_orbit_eV": null, "band_gap_in_r²SCAN_eV": 0.68, "quasiparticle_weight_at_valence_top": 0.77, "quasiparticle_weight_at_conduction_bottom": 0.78}, "ground_state": {"method": "r²SCAN+U", "program": "our DFT code", "energy_above_hull_meV_per_atom": 74, "band_gap_eV": 1.9, "band_gap_with_spin_orbit_eV": 1.92, "magnetic_order": "antiferromagnetic"}, "notes_on_the_results": {"notes": ["By their charge within the atoms' spheres, at the nearest k-points that were calculated, the states at the top are 58% W d and 22% O p, and those at the bottom 55% W d and 11% O p. In these runs r²SCAN's own gap is 0.68 eV. The electrons' permittivity ε∞, in the RPA on r²SCAN's orbitals, is 4.7 on the finest mesh. The quasiparticles' weights Z are 0.77 at the top and 0.78 at the bottom.", "Convergence: meshes of 4 and 16 k-points, with the screening and the empty bands cut off at 100 eV, put the two edge states 1.83 eV apart. Extrapolating the mesh changes that by 0.00 eV, and extrapolating the basis by +0.08 eV. These steps are numerical, and only their sum is G₀W₀'s gap. The basis's effect was found on a coarse mesh, in the chemical cell with parallel spins, with cutoffs of up to 400 eV, and carried to these states by a fit on their orbitals. The gap's numerical error is about ±0.17 eV, mostly from the basis.", "With spin–orbit coupling and the spins along c, the gap is 1.91 eV. The shifts are those of like states in self-consistent r²SCAN+U, at the edges' k-points and others near them in energy. That run has a U of 4 eV, starts from the collinear filling of the d orbitals, and tries no other. These values with the coupling are unsure, since on W the coupling may be strong enough to reorder a shell or to bring another level to the gap, which such shifts would miss.", "The remaining notes are on the crystal's structure and ground state.", "Another structure of this formula, one built by analogy in space group P2/c, lies 70 meV per atom below the crystal.", "A U works against bonds between atoms of Mo or W, and favours moments in their place. In this crystal, atoms of Mo or W have moments, and their polyhedra share edges or faces. Not all such neighbours really bond. But if these do, their moments, their couplings and the gap may be false, and a form with shorter bonds may be more stable. An oxide may also seem much more stable than it is: of 36 with such moments, the U lowered the energy above the hull in 28, and by over 100 meV per atom in 11."]}, "run_times": {"this_property": ["Our DFT code, r²SCAN+U single point with band energies (24 atoms, 128 k-points, bands at 2 k-points, spin-polarised): 15 s on 16 vCPUs (AMD EPYC)."]}}